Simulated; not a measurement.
{"formula": "Ba2LuRuO6", "space_group": "Fm-3m", "property": "lattice thermal conductivity", "of": {"temperature_K": 300}, "method": {"name": "the phonons' Boltzmann equation with three-phonon, four-phonon and isotope scattering but none by spins, and wave-like tunnelling between branches, on forces from r²SCAN", "program": "The DFT code, phono3py 4.13 and FourPhonon 1.3, with our own scripts for the force constants", "known_error": "In our test of r²SCAN near 300 K on 44 crystals that are bonded in three dimensions, it lay typically 13% above single crystals' measured values and 50% above polycrystals', and one in ten was off by a factor of 2. None of those was a metal or a magnet, or held hydrogen."}, "notes": ["The conductivity is a mean over directions, for the perfect lattice as it is at 0 K, whether or not that survives to this temperature.", "The force constants were fitted to the forces in 26 randomly displaced supercells, with Born charges found by perturbation theory with PBEsol+U, on the crystal as relaxed in that, with a U of 3.5 eV on Ru.", "The strongest bonds set the cubic forces' share, which says little of a loosely held atom.", "The carriers' medians are weighted by the heat that each mode carries, and that of the free path needn't be the product of the other two. These medians follow whichever modes still carry the heat, so more scattering can raise them.", "Branches are counted from the lowest at each wavevector.", "The phonons' mesh has 729 wavevectors, and a listed mode's share of the heat is that of all its equivalent wavevectors together. The modes nearest Γ also stand for the longer waves that the mesh misses, so their shares, and those of the lowest frequencies, depend on the mesh.", "Tunnelling between branches is in the conductivity, and is left out of the shares of the heat and of the medians.", "The heat capacity and the diffusivity too are the vibrations' alone.", "Wavevectors q are in the reciprocal axes of the conventional cell.", "The remaining notes are on the crystal's structure and ground state.", "r²SCAN can choose the wrong magnetic order, or give one to a crystal that really has none."], "caution": "The crystal's structure or ground state is in some doubt; see the notes after the results.", "values": {"conductivity_W_per_m_K": 7.6, "isotopically_pure_conductivity_W_per_m_K": 7.6, "conductivity_in_100_nm_grains_W_per_m_K": 5.2, "frequency_below_which_heat_is_carried_in_100_nm_grains_cm-1": {"50%": 125, "90%": 216}, "percent_of_heat_by_the_lowest_three_branches_in_100_nm_grains": 42, "lattice_thermal_diffusivity_mm2_per_s": 3.1, "isochoric_heat_capacity_MJ_per_m3_K": 2.41, "heat_carriers": {"median_free_path_nm": 25, "median_speed_km_per_s": 2.8, "median_lifetime_ps": 12, "percent_of_heat_capacity_that_carries_half_the_heat": 1.6}, "frequency_below_which_heat_is_carried_cm-1": {"50%": 75, "90%": 175}, "percent_of_heat_by_frequency_cm-1": {"0 to 50": 31, "50 to 100": 28, "100 to 150": 22, "150 to 200": 11, "200 to 250": 2, "250 to 300": 2, "over 300": 4}, "percent_of_heat_by_branch": {"1": 17, "2": 17, "3": 24, "4": 1, "5": 1, "6": 1, "7 to 30": 40}, "modes_that_carry_the_most_heat": [{"branch": 3, "at": "q = (1/9, 1/9, 1/9)", "equivalent_wavevectors": 8, "frequency_cm-1": 45, "speed_km_per_s": 5.5, "lifetime_ps": 41, "percent_of_heat": 10.0}, {"branch": 3, "at": "q = (2/9, 0, 0)", "equivalent_wavevectors": 6, "frequency_cm-1": 55, "speed_km_per_s": 5.6, "lifetime_ps": 30, "percent_of_heat": 5.2}, {"branch": 1, "at": "q = (1/9, 1/9, 1/9)", "equivalent_wavevectors": 8, "frequency_cm-1": 28, "speed_km_per_s": 3.4, "lifetime_ps": 47, "percent_of_heat": 4.2}, {"branch": 2, "at": "q = (1/9, 1/9, 1/9)", "equivalent_wavevectors": 8, "frequency_cm-1": 28, "speed_km_per_s": 3.4, "lifetime_ps": 47, "percent_of_heat": 4.2}, {"branch": 3, "at": "q = (1/3, 1/9, 1/9)", "equivalent_wavevectors": 24, "frequency_cm-1": 83, "speed_km_per_s": 4.3, "lifetime_ps": 13, "percent_of_heat": 4.1}, {"branch": 3, "at": "q = (2/9, 2/9, 0)", "equivalent_wavevectors": 12, "frequency_cm-1": 72, "speed_km_per_s": 4.9, "lifetime_ps": 16, "percent_of_heat": 3.4}, {"branch": 2, "at": "q = (1/3, 1/9, 1/9)", "equivalent_wavevectors": 24, "frequency_cm-1": 48, "speed_km_per_s": 2.8, "lifetime_ps": 19, "percent_of_heat": 2.4}, {"branch": 1, "at": "q = (2/9, 0, 0)", "equivalent_wavevectors": 6, "frequency_cm-1": 28, "speed_km_per_s": 3.0, "lifetime_ps": 48, "percent_of_heat": 2.4}], "heat_capacity_weighted_anharmonic_linewidth_percent_of_frequency": 1.6, "cubic_forces_at_classical_thermal_displacements_percent_of_harmonic": 16, "four_phonon_percent_of_heat_carrying_phonons_scattering": 13, "tunnelling_percent_of_conductivity": 3}, "structure": {"cell": {"a": 8.281}, "sites": [["Ba", "8c", 0.25, 0.25, 0.25], ["Lu", "4a", 0, 0, 0], ["Ru", "4b", 0.5, 0.5, 0.5], ["O", "24e", 0.2633, 0, 0]], "relaxed_in": "r²SCAN", "starting_structure": "a measured one from the Crystallography Open Database"}, "ground_state": {"method": "r²SCAN", "program": "dft", "energy_above_hull_meV_per_atom": 0, "magnetic_order": "antiferromagnetic"}, "notes_on_the_results": {"notes": ["The forces are those of the antiferromagnetic state that was calculated, at 0 K. Its spins then have less symmetry than the crystal, so the fit averages the force constants over their domains, and misses the harmonic forces by 1.7%. Heat that the spins carry is left out, and so is their scattering of phonons. That scattering would lower the lattice's part, above all where the spins are disordered. In our test at 300 K, MnF₂, MnO and MnTe, and NiO and Fe₂O₃ with a U, came out at 0.7 to 1.4 times their measured conductivities, but Cr₂O₃ at 3.4 times.", "The conductivity would be 17% higher without four-phonon scattering, and unchanged in the relaxation-time approximation.", "Our own correction for the longest sound waves, which phono3py's mesh samples poorly, gives 13% of the conductivity.", "The grains' walls are taken to scatter every phonon. The conductivity in grains includes 0.25 W/(m K) of tunnelling, which was calculated again with the walls' scattering added to the modes' widths.", "Tunnelling isn't calculated again for the mean values without four-phonon scattering and with one isotope of each element, but is held at 0.25 W/(m K).", "By the fitted force constants, the lowest optical mode at Γ is 99 cm⁻¹, with 100% of its kinetic energy on O; and the lowest mode of the waves that double the cell, at L, is 83 cm⁻¹, moving the atoms mostly across the wavevector, with 77% of its kinetic energy on Ba and 21% on Lu. A mode can be low because its atoms are heavy, so these shares needn't show which atom is held most loosely.", "A separate calculation of its harmonic spectrum, by frozen waves, found no imaginary mode at its own wavevectors.", "The remaining notes are on the crystal's structure and ground state.", "Without a U, the gap in r²SCAN of a compound with moments on an open d shell can be several times too narrow.", "The ground state leaves out spin–orbit coupling, which is strong on Ru, and can change or remove the moments, and with them the order and any gap."]}, "run_times": {"this_property": ["Drawing of randomly displaced supercells: 1 s on 4 vCPUs (AMD EPYC).", "r²SCAN single point, 30 runs (spin-polarised): from 21 s (80 atoms, 4 k-points) to 1.7 min (100 atoms, 12 k-points) on 16 vCPUs, summing to 24 min.", "PBEsol+U single point, 2 runs (20 atoms, spin-polarised): 13 s (36 k-points) and 32 s (150 k-points) on 4 vCPUs (AMD EPYC).", "PBEsol+U single point (20 atoms, 256 k-points, spin-polarised): 14 s on 16 vCPUs (AMD EPYC).", "PBEsol+U relaxation (20 atoms, 64 k-points, spin-polarised, 5 steps): 11 s on 16 vCPUs (AMD EPYC).", "PBEsol+U single point with band energies (20 atoms, 150 k-points, bands at 68 k-points, spin-polarised): 20 s on 16 vCPUs (AMD EPYC).", "PBEsol+U single point with band energies (20 atoms, 150 k-points, bands at 12 k-points, spin-polarised): 33 s on 4 vCPUs (AMD EPYC).", "PBEsol+U DFPT permittivity and Born charges with their ground state (20 atoms, 96 k-points, further k-points of its own for the field's response, spin-polarised): 64 s on 16 vCPUs (AMD EPYC).", "phono3py and FourPhonon, phonon Boltzmann transport with three-phonon scattering and randomly sampled four-phonon processes, after a fit of force constants to given forces (10 atoms, 729 three-phonon q-points): 61 s on 16 vCPUs (AMD EPYC).", "Together these used 7.2 vCPU-hours."]}}